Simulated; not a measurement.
{"formula": "Ag2PtBr8", "space_group": "C2/m", "property": "effective masses", "method": {"name": "r²SCAN+rVV10 without spin–orbit coupling or phonons, as the bare bands' conductivity masses, averaged over each edge's carriers at 300 K", "program": "The DFT code and BoltzTraP2 26.3.1"}, "notes": ["A carrier's mass is the harmonic mean over directions.", "The distance to the next band is the least at one k-point, among the states within 0.1 eV of the edge.", "Spin–orbit coupling on its heavy atoms can change the masses markedly.", "Coordinates of k are in the reciprocal axes of the conventional cell.", "The remaining notes are on the crystal's structure and ground state.", "r²SCAN+rVV10 puts Cu's and Ag's filled d levels too high, so such a compound's gap is typically 1 to 2 eV too narrow, and can close."], "caution": "Some of these results are doubtful; see the notes after them.", "structure": {"cell": {"a": 10.833, "b": 9.97, "c": 6.884, "beta": 113.22}, "sites": [["Ag", "4i", 0.1465, 0, 0.5707], ["Pt", "2a", 0, 0, 0], ["Br", "4i", 0.2353, 0, 0.2726], ["Br", "4i", 0.4042, 0, 0.8317], ["Br", "8j", 0.0656, 0.1763, 0.8041]], "relaxed_in": "r²SCAN+rVV10", "starting_structure": "a calculated one from the Alexandria database"}, "values": {"electron_mass_mₑ": 1.5, "electron_masses_by_direction_mₑ": {"at 22° from [101]": 0.62, "at 5° from [10−1]": 4.3, "along b": 5.8}, "electron_mass_within_layers_mₑ": 1.1, "electron_density_of_states_mass_mₑ": 3.6, "effective_density_of_conduction_states_at_300_K_per_cm3": 1.7e+20, "conduction_bottom_at": "near k = (0.89, 0, −0.22)", "distance_to_the_next_conduction_band_eV": 0.34, "hole_mass_mₑ": 2.7, "hole_masses_by_direction_mₑ": {"at 8° from the normal to the bc plane": 1.8, "along b": 2.5, "at 8° from c": 6.6}, "hole_mass_within_layers_mₑ": 2.8, "hole_density_of_states_mass_mₑ": 4.4, "effective_density_of_valence_states_at_300_K_per_cm3": 2.3e+20, "valence_top_at": "zone-boundary point k = (0, 0, 0.5)", "distance_to_the_next_valence_band_eV": 0.0}, "ground_state": {"method": "r²SCAN+rVV10", "program": "dft", "energy_above_hull_meV_per_atom": 77, "magnetic_order": "none"}, "notes_on_the_results": {"notes": ["HSE06 puts the valence top near k = (0, 0, 0.33), so the holes' masses may differ from these.", "The gap of these bands, 1.09 eV, is well under HSE06's with spin–orbit coupling, 1.84, so their edges may be other states than the real ones, or have other shapes."], "on_the_method": {"known_error": "These bands' gap is far from HSE06's, which our tests don't cover, and a light band's mass can then be off by a factor of two or more."}}, "run_times": {"this_property": ["r²SCAN+rVV10 single point with band energies, 5 runs (11 atoms, 36 k-points): from 9 s (bands at 286 k-points) to 25 s (bands at 320 k-points) on 16 vCPUs, summing to 89 s.", "r²SCAN+rVV10 single point with band energies, 2 runs (11 atoms, 36 k-points): 13 s (bands at 1 k-point) and 16 s (bands at 14 k-points) on 4 vCPUs (Intel Xeon).", "BoltzTraP2, band interpolation and Boltzmann transport (11 atoms, 7 bands, 574 irreducible k-points): 27 s on 4 vCPUs (AMD EPYC).", "Together these used 27 vCPU-minutes."]}}